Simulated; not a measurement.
{"formula": "Li8Nb2O9", "space_group": "P-1", "property": "infrared spectrum", "method": {"name": "r²SCAN, from the harmonic vibrations at Γ and the Born charges", "program": "dft", "known_error": "In our tests of r²SCAN on 200 measured infrared and Raman lines of 41 crystals, half of the frequencies were within 1.6% and nine in ten within 7%, soft ones worst, but no intensity was compared with a measurement."}, "notes": ["By symmetry, the optical modes are 114Ag, seen in Raman spectra alone; and 111Au, seen in infrared spectra alone.", "Only a few kinds of bond are examined in naming a mode's motion, so it may also stretch others.", "The lines are at their harmonic, transverse frequencies. Stability away from Γ wasn't calculated. Intensities are areas, averaged over directions and for a mole of the formula as it's written. A relative one has the largest as 100, and is null where symmetry forbids the line. Only the main shares of the kinetic energy are given.", "The remaining notes are on the crystal's structure and ground state.", "In a wide-gap oxide of Ti, V, Nb, Ta, Mo or W, the gap in r²SCAN is typically 0 to 15% below the measured edge of absorption, by our tests."], "caution": "Some of these results are doubtful; see the notes after them.", "structure": {"cell": {"a": 5.845, "b": 8.763, "c": 15.144, "alpha": 87.15, "beta": 79.16, "gamma": 70.65}, "sites": [["Li", "2i", 0.0216, 0.1257, 0.0429], ["Li", "2i", 0.0672, 0.6216, 0.462], ["Li", "2i", 0.0913, 0.8776, 0.7368], ["Li", "2i", 0.0957, 0.4083, 0.1429], ["Li", "2i", 0.1705, 0.6239, 0.2383], ["Li", "2i", 0.1751, 0.8702, 0.5372], ["Li", "2i", 0.2056, 0.3732, 0.9605], ["Li", "2i", 0.2445, 0.909, 0.3459], ["Li", "2i", 0.2856, 0.6274, 0.0498], ["Li", "2i", 0.2897, 0.3758, 0.7625], ["Li", "2i", 0.3297, 0.1289, 0.4456], ["Li", "2i", 0.3684, 0.8394, 0.1599], ["Li", "2i", 0.416, 0.3789, 0.5235], ["Li", "2i", 0.4395, 0.8771, 0.9781], ["Li", "2i", 0.4496, 0.1246, 0.261], ["Li", "2i", 0.4741, 0.6589, 0.6483], ["Nb", "2i", 0.0065, 0.3735, 0.3498], ["Nb", "2i", 0.1413, 0.1245, 0.8565], ["Nb", "2i", 0.2426, 0.1274, 0.6385], ["Nb", "2i", 0.3924, 0.6237, 0.8553], ["O", "2i", 0.0229, 0.3555, 0.8567], ["O", "2i", 0.0367, 0.1369, 0.5546], ["O", "2i", 0.0422, 0.8739, 0.2523], ["O", "2i", 0.1005, 0.6342, 0.9404], ["O", "2i", 0.1034, 0.3764, 0.6574], ["O", "2i", 0.1302, 0.1431, 0.3436], ["O", "2i", 0.1462, 0.8877, 0.0629], ["O", "2i", 0.193, 0.6235, 0.7494], ["O", "2i", 0.2053, 0.3842, 0.4365], ["O", "2i", 0.2638, 0.8731, 0.8429], ["O", "2i", 0.2775, 0.6142, 0.5593], ["O", "2i", 0.3094, 0.3725, 0.2471], ["O", "2i", 0.3401, 0.113, 0.9437], ["O", "2i", 0.359, 0.8961, 0.643], ["O", "2i", 0.4217, 0.364, 0.0563], ["O", "2i", 0.4238, 0.1251, 0.7506], ["O", "2i", 0.4747, 0.8575, 0.441], ["O", "2i", 0.4882, 0.6059, 0.1558]], "relaxed_in": "r²SCAN", "starting_structure": "a calculated one from the Materials Project"}, "values": {"infrared_active_lines": 111, "strongest_line_cm-1": 589, "its_intensity_km_per_mol": 892, "total_intensity_km_per_mol": 16608, "highest_polar_longitudinal_frequency_cm-1": 830, "lines": [{"frequency_cm-1": 73, "symmetry": "Ag", "relative_intensity": null, "raman_active": true, "kinetic_energy": "Nb 53%, O 37%"}, {"frequency_cm-1": 80, "symmetry": "Au", "relative_intensity": 0, "raman_active": false, "kinetic_energy": "Nb 56%, O 29%"}, {"frequency_cm-1": 92, "symmetry": "Ag", "relative_intensity": null, "raman_active": true, "kinetic_energy": "Nb 65%, O 26%"}, {"frequency_cm-1": 109, "symmetry": "Ag", "relative_intensity": null, "raman_active": true, "kinetic_energy": "Nb 73%, O 18%"}, {"frequency_cm-1": 111, "symmetry": "Au", "relative_intensity": 1, "raman_active": false, "kinetic_energy": "Nb 59%, O 28%"}, {"frequency_cm-1": 122, "symmetry": "Ag", "relative_intensity": null, "raman_active": true, "kinetic_energy": "Nb 68%, O 25%"}, {"frequency_cm-1": 124, "symmetry": "Ag", "relative_intensity": null, "raman_active": true, "kinetic_energy": "Nb 69%, O 23%"}, {"frequency_cm-1": 125, "symmetry": "Au", "relative_intensity": 12, "raman_active": false, "kinetic_energy": "Nb 71%, O 21%"}, {"frequency_cm-1": 128, "symmetry": "Au", "relative_intensity": 3, "raman_active": false, "kinetic_energy": "Nb 73%, O 20%"}, {"frequency_cm-1": 132, "symmetry": "Ag", "relative_intensity": null, "raman_active": true, "kinetic_energy": "Nb 66%, O 27%"}, {"frequency_cm-1": 142, "symmetry": "Au", "relative_intensity": 3, "raman_active": false, "kinetic_energy": "Nb 57%, O 28%, Li 16%"}, {"frequency_cm-1": 146, "symmetry": "Ag", "relative_intensity": null, "raman_active": true, "kinetic_energy": "Nb 79%"}, {"frequency_cm-1": 153, "symmetry": "Ag", "relative_intensity": null, "raman_active": true, "kinetic_energy": "Nb 59%, O 30%"}, {"frequency_cm-1": 160, "symmetry": "Au", "relative_intensity": 15, "raman_active": false, "kinetic_energy": "O 64%, Nb 19%, Li 17%"}, {"frequency_cm-1": 162, "symmetry": "Au", "relative_intensity": 4, "raman_active": false, "kinetic_energy": "O 64%, Nb 24%"}, {"frequency_cm-1": 166, "symmetry": "Ag", "relative_intensity": null, "raman_active": true, "kinetic_energy": "O 53%, Nb 30%, Li 18%"}, {"frequency_cm-1": 169, "symmetry": "Au", "relative_intensity": 4, "raman_active": false, "kinetic_energy": "O 47%, Nb 42%"}, {"frequency_cm-1": 169, "symmetry": "Ag", "relative_intensity": null, "raman_active": true, "kinetic_energy": "O 61%, Nb 31%"}, {"frequency_cm-1": 173, "symmetry": "Ag", "relative_intensity": null, "raman_active": true, "kinetic_energy": "O 66%, Nb 25%"}, {"frequency_cm-1": 175, "symmetry": "Ag", "relative_intensity": null, "raman_active": true, "kinetic_energy": "O 71%, Li 22%"}, {"frequency_cm-1": 177, "symmetry": "Au", "relative_intensity": 10, "raman_active": false, "kinetic_energy": "Nb 49%, O 38%"}, {"frequency_cm-1": 180, "symmetry": "Ag", "relative_intensity": null, "raman_active": true, "kinetic_energy": "Nb 45%, O 42%"}, {"frequency_cm-1": 183, "symmetry": "Au", "relative_intensity": 2, "raman_active": false, "kinetic_energy": "O 70%, Nb 19%"}, {"frequency_cm-1": 185, "symmetry": "Au", "relative_intensity": 6, "raman_active": false, "kinetic_energy": "O 86%"}, {"frequency_cm-1": 188, "symmetry": "Ag", "relative_intensity": null, "raman_active": true, "kinetic_energy": "O 70%, Nb 18%"}, {"frequency_cm-1": 189, "symmetry": "Au", "relative_intensity": 1, "raman_active": false, "kinetic_energy": "O 53%, Nb 33%"}, {"frequency_cm-1": 197, "symmetry": "Ag", "relative_intensity": null, "raman_active": true, "kinetic_energy": "O 81%"}, {"frequency_cm-1": 197, "symmetry": "Au", "relative_intensity": 3, "raman_active": false, "kinetic_energy": "O 79%"}, {"frequency_cm-1": 206, "symmetry": "Ag", "relative_intensity": null, "raman_active": true, "kinetic_energy": "Nb 48%, O 37%"}, {"frequency_cm-1": 208, "symmetry": "Au", "relative_intensity": 63, "raman_active": false, "kinetic_energy": "Li 48%, O 29%, Nb 23%"}, {"frequency_cm-1": 210, "symmetry": "Ag", "relative_intensity": null, "raman_active": true, "kinetic_energy": "Li 51%, O 36%"}, {"frequency_cm-1": 211, "symmetry": "Au", "relative_intensity": 12, "raman_active": false, "kinetic_energy": "Nb 50%, O 26%, Li 24%"}, {"frequency_cm-1": 217, "symmetry": "Ag", "relative_intensity": null, "raman_active": true, "kinetic_energy": "O 76%, Li 16%"}, {"frequency_cm-1": 219, "symmetry": "Au", "relative_intensity": 40, "raman_active": false, "kinetic_energy": "Li 50%, O 31%, Nb 20%"}, {"frequency_cm-1": 221, "symmetry": "Au", "relative_intensity": 4, "raman_active": false, "kinetic_energy": "O 51%, Li 33%, Nb 17%"}, {"frequency_cm-1": 227, "symmetry": "Au", "relative_intensity": 98, "raman_active": false, "kinetic_energy": "O 49%, Li 29%, Nb 22%"}, {"frequency_cm-1": 228, "symmetry": "Ag", "relative_intensity": null, "raman_active": true, "kinetic_energy": "Nb 45%, O 29%, Li 26%"}, {"frequency_cm-1": 229, "symmetry": "Au", "relative_intensity": 18, "raman_active": false, "kinetic_energy": "O 52%, Li 25%, Nb 23%"}, {"frequency_cm-1": 234, "symmetry": "Au", "relative_intensity": 15, "raman_active": false, "kinetic_energy": "Li 53%, O 37%"}, {"frequency_cm-1": 237, "symmetry": "Ag", "relative_intensity": null, "raman_active": true, "kinetic_energy": "Li 40%, O 37%, Nb 23%"}, {"frequency_cm-1": 238, "symmetry": "Ag", "relative_intensity": null, "raman_active": true, "kinetic_energy": "Li 58%, O 36%"}, {"frequency_cm-1": 241, "symmetry": "Au", "relative_intensity": 52, "raman_active": false, "kinetic_energy": "Li 44%, O 44%"}, {"frequency_cm-1": 243, "symmetry": "Au", "relative_intensity": 67, "raman_active": false, "kinetic_energy": "O 57%, Li 35%"}, {"frequency_cm-1": 244, "symmetry": "Ag", "relative_intensity": null, "raman_active": true, "kinetic_energy": "Li 55%, O 35%", "motion": "stretches Li–O"}, {"frequency_cm-1": 251, "symmetry": "Ag", "relative_intensity": null, "raman_active": true, "kinetic_energy": "Li 59%, O 31%"}, {"frequency_cm-1": 253, "symmetry": "Ag", "relative_intensity": null, "raman_active": true, "kinetic_energy": "O 49%, Li 44%"}, {"frequency_cm-1": 254, "symmetry": "Au", "relative_intensity": 12, "raman_active": false, "kinetic_energy": "Li 62%, O 29%", "motion": "stretches Li–O"}, {"frequency_cm-1": 255, "symmetry": "Au", "relative_intensity": 44, "raman_active": false, "kinetic_energy": "Li 48%, O 33%, Nb 18%"}, {"frequency_cm-1": 257, "symmetry": "Ag", "relative_intensity": null, "raman_active": true, "kinetic_energy": "Li 48%, O 45%", "motion": "stretches Li–O"}, {"frequency_cm-1": 258, "symmetry": "Au", "relative_intensity": 13, "raman_active": false, "kinetic_energy": "O 53%, Li 44%"}, {"frequency_cm-1": 263, "symmetry": "Au", "relative_intensity": 32, "raman_active": false, "kinetic_energy": "Li 69%, O 26%", "motion": "stretches Li–O"}, {"frequency_cm-1": 264, "symmetry": "Au", "relative_intensity": 52, "raman_active": false, "kinetic_energy": "Li 55%, O 43%", "motion": "stretches Li–O"}, {"frequency_cm-1": 265, "symmetry": "Ag", "relative_intensity": null, "raman_active": true, "kinetic_energy": "O 52%, Li 38%"}, {"frequency_cm-1": 266, "symmetry": "Ag", "relative_intensity": null, "raman_active": true, "kinetic_energy": "O 63%, Li 33%"}, {"frequency_cm-1": 270, "symmetry": "Ag", "relative_intensity": null, "raman_active": true, "kinetic_energy": "O 54%, Li 40%"}, {"frequency_cm-1": 271, "symmetry": "Au", "relative_intensity": 2, "raman_active": false, "kinetic_energy": "O 50%, Li 43%"}, {"frequency_cm-1": 275, "symmetry": "Au", "relative_intensity": 14, "raman_active": false, "kinetic_energy": "O 56%, Li 35%"}, {"frequency_cm-1": 276, "symmetry": "Ag", "relative_intensity": null, "raman_active": true, "kinetic_energy": "O 63%, Li 31%"}, {"frequency_cm-1": 278, "symmetry": "Ag", "relative_intensity": null, "raman_active": true, "kinetic_energy": "Li 52%, O 44%"}, {"frequency_cm-1": 279, "symmetry": "Au", "relative_intensity": 7, "raman_active": false, "kinetic_energy": "O 52%, Li 39%"}, {"frequency_cm-1": 280, "symmetry": "Ag", "relative_intensity": null, "raman_active": true, "kinetic_energy": "O 68%, Li 28%"}, {"frequency_cm-1": 281, "symmetry": "Au", "relative_intensity": 2, "raman_active": false, "kinetic_energy": "O 66%, Li 31%"}, {"frequency_cm-1": 284, "symmetry": "Ag", "relative_intensity": null, "raman_active": true, "kinetic_energy": "Li 48%, O 48%"}, {"frequency_cm-1": 285, "symmetry": "Au", "relative_intensity": 6, "raman_active": false, "kinetic_energy": "Li 57%, O 39%"}, {"frequency_cm-1": 286, "symmetry": "Ag", "relative_intensity": null, "raman_active": true, "kinetic_energy": "O 66%, Li 31%", "motion": "stretches Li–O"}, {"frequency_cm-1": 290, "symmetry": "Au", "relative_intensity": 4, "raman_active": false, "kinetic_energy": "O 48%, Li 44%"}, {"frequency_cm-1": 291, "symmetry": "Ag", "relative_intensity": null, "raman_active": true, "kinetic_energy": "Li 56%, O 42%", "motion": "stretches Li–O"}, {"frequency_cm-1": 292, "symmetry": "Au", "relative_intensity": 6, "raman_active": false, "kinetic_energy": "O 59%, Li 39%"}, {"frequency_cm-1": 298, "symmetry": "Au", "relative_intensity": 32, "raman_active": false, "kinetic_energy": "O 50%, Li 46%", "motion": "stretches Li–O"}, {"frequency_cm-1": 300, "symmetry": "Ag", "relative_intensity": null, "raman_active": true, "kinetic_energy": "O 69%, Li 26%"}, {"frequency_cm-1": 301, "symmetry": "Ag", "relative_intensity": null, "raman_active": true, "kinetic_energy": "Li 49%, O 44%", "motion": "stretches Li–O"}, {"frequency_cm-1": 305, "symmetry": "Au", "relative_intensity": 4, "raman_active": false, "kinetic_energy": "O 57%, Li 40%"}, {"frequency_cm-1": 306, "symmetry": "Ag", "relative_intensity": null, "raman_active": true, "kinetic_energy": "Li 52%, O 42%"}, {"frequency_cm-1": 308, "symmetry": "Au", "relative_intensity": 22, "raman_active": false, "kinetic_energy": "Li 50%, O 45%", "motion": "stretches Li–O"}, {"frequency_cm-1": 308, "symmetry": "Ag", "relative_intensity": null, "raman_active": true, "kinetic_energy": "O 66%, Li 32%"}, {"frequency_cm-1": 310, "symmetry": "Au", "relative_intensity": 9, "raman_active": false, "kinetic_energy": "O 57%, Li 39%", "motion": "stretches Li–O"}, {"frequency_cm-1": 311, "symmetry": "Ag", "relative_intensity": null, "raman_active": true, "kinetic_energy": "O 49%, Li 47%"}, {"frequency_cm-1": 313, "symmetry": "Au", "relative_intensity": 13, "raman_active": false, "kinetic_energy": "O 63%, Li 36%", "motion": "stretches Li–O"}, {"frequency_cm-1": 315, "symmetry": "Ag", "relative_intensity": null, "raman_active": true, "kinetic_energy": "Li 58%, O 42%"}, {"frequency_cm-1": 316, "symmetry": "Au", "relative_intensity": 10, "raman_active": false, "kinetic_energy": "O 52%, Li 46%", "motion": "stretches Li–O"}, {"frequency_cm-1": 318, "symmetry": "Ag", "relative_intensity": null, "raman_active": true, "kinetic_energy": "Li 54%, O 44%", "motion": "stretches Li–O"}, {"frequency_cm-1": 319, "symmetry": "Ag", "relative_intensity": null, "raman_active": true, "kinetic_energy": "Li 51%, O 46%", "motion": "stretches Li–O"}, {"frequency_cm-1": 321, "symmetry": "Au", "relative_intensity": 13, "raman_active": false, "kinetic_energy": "O 58%, Li 38%", "motion": "stretches Li–O"}, {"frequency_cm-1": 325, "symmetry": "Ag", "relative_intensity": null, "raman_active": true, "kinetic_energy": "O 63%, Li 36%"}, {"frequency_cm-1": 328, "symmetry": "Au", "relative_intensity": 9, "raman_active": false, "kinetic_energy": "O 58%, Li 40%", "motion": "stretches Li–O"}, {"frequency_cm-1": 333, "symmetry": "Ag", "relative_intensity": null, "raman_active": true, "kinetic_energy": "O 59%, Li 39%", "motion": "stretches Li–O"}, {"frequency_cm-1": 334, "symmetry": "Ag", "relative_intensity": null, "raman_active": true, "kinetic_energy": "Li 53%, O 45%"}, {"frequency_cm-1": 336, "symmetry": "Au", "relative_intensity": 0, "raman_active": false, "kinetic_energy": "Li 54%, O 43%", "motion": "stretches Li–O"}, {"frequency_cm-1": 337, "symmetry": "Ag", "relative_intensity": null, "raman_active": true, "kinetic_energy": "Li 60%, O 37%", "motion": "stretches Li–O"}, {"frequency_cm-1": 338, "symmetry": "Au", "relative_intensity": 15, "raman_active": false, "kinetic_energy": "Li 52%, O 46%", "motion": "stretches Li–O"}, {"frequency_cm-1": 339, "symmetry": "Au", "relative_intensity": 21, "raman_active": false, "kinetic_energy": "Li 60%, O 38%", "motion": "stretches Li–O"}, {"frequency_cm-1": 339, "symmetry": "Ag", "relative_intensity": null, "raman_active": true, "kinetic_energy": "Li 69%, O 27%", "motion": "stretches Li–O"}, {"frequency_cm-1": 341, "symmetry": "Au", "relative_intensity": 10, "raman_active": false, "kinetic_energy": "O 55%, Li 43%", "motion": "stretches Li–O"}, {"frequency_cm-1": 345, "symmetry": "Ag", "relative_intensity": null, "raman_active": true, "kinetic_energy": "Li 51%, O 48%", "motion": "stretches Li–O"}, {"frequency_cm-1": 347, "symmetry": "Au", "relative_intensity": 50, "raman_active": false, "kinetic_energy": "Li 51%, O 47%", "motion": "stretches Li–O"}, {"frequency_cm-1": 348, "symmetry": "Au", "relative_intensity": 35, "raman_active": false, "kinetic_energy": "Li 68%, O 30%", "motion": "stretches Li–O"}, {"frequency_cm-1": 350, "symmetry": "Ag", "relative_intensity": null, "raman_active": true, "kinetic_energy": "O 49%, Li 49%"}, {"frequency_cm-1": 352, "symmetry": "Ag", "relative_intensity": null, "raman_active": true, "kinetic_energy": "Li 74%, O 25%", "motion": "stretches Li–O"}, {"frequency_cm-1": 355, "symmetry": "Ag", "relative_intensity": null, "raman_active": true, "kinetic_energy": "Li 77%, O 22%", "motion": "stretches Li–O"}, {"frequency_cm-1": 356, "symmetry": "Au", "relative_intensity": 11, "raman_active": false, "kinetic_energy": "Li 74%, O 25%", "motion": "stretches Li–O"}, {"frequency_cm-1": 357, "symmetry": "Ag", "relative_intensity": null, "raman_active": true, "kinetic_energy": "Li 67%, O 31%", "motion": "stretches Li–O"}, {"frequency_cm-1": 359, "symmetry": "Au", "relative_intensity": 7, "raman_active": false, "kinetic_energy": "Li 68%, O 31%", "motion": "stretches Li–O"}, {"frequency_cm-1": 362, "symmetry": "Au", "relative_intensity": 16, "raman_active": false, "kinetic_energy": "Li 71%, O 27%", "motion": "stretches Li–O"}, {"frequency_cm-1": 364, "symmetry": "Au", "relative_intensity": 44, "raman_active": false, "kinetic_energy": "Li 77%, O 22%", "motion": "stretches Li–O"}, {"frequency_cm-1": 364, "symmetry": "Ag", "relative_intensity": null, "raman_active": true, "kinetic_energy": "Li 71%, O 27%", "motion": "stretches Li–O"}, {"frequency_cm-1": 366, "symmetry": "Au", "relative_intensity": 5, "raman_active": false, "kinetic_energy": "Li 75%, O 23%", "motion": "stretches Li–O"}, {"frequency_cm-1": 368, "symmetry": "Ag", "relative_intensity": null, "raman_active": true, "kinetic_energy": "Li 71%, O 29%", "motion": "stretches Li–O"}, {"frequency_cm-1": 369, "symmetry": "Au", "relative_intensity": 2, "raman_active": false, "kinetic_energy": "Li 59%, O 41%", "motion": "stretches Li–O"}, {"frequency_cm-1": 371, "symmetry": "Ag", "relative_intensity": null, "raman_active": true, "kinetic_energy": "Li 71%, O 27%", "motion": "stretches Li–O"}, {"frequency_cm-1": 372, "symmetry": "Au", "relative_intensity": 14, "raman_active": false, "kinetic_energy": "Li 70%, O 29%", "motion": "stretches Li–O"}, {"frequency_cm-1": 373, "symmetry": "Ag", "relative_intensity": null, "raman_active": true, "kinetic_energy": "Li 57%, O 42%", "motion": "stretches Li–O"}, {"frequency_cm-1": 376, "symmetry": "Ag", "relative_intensity": null, "raman_active": true, "kinetic_energy": "Li 72%, O 26%", "motion": "stretches Li–O"}, {"frequency_cm-1": 377, "symmetry": "Au", "relative_intensity": 0, "raman_active": false, "kinetic_energy": "Li 60%, O 38%", "motion": "stretches Li–O"}, {"frequency_cm-1": 379, "symmetry": "Ag", "relative_intensity": null, "raman_active": true, "kinetic_energy": "Li 66%, O 33%", "motion": "stretches Li–O"}, {"frequency_cm-1": 383, "symmetry": "Au", "relative_intensity": 4, "raman_active": false, "kinetic_energy": "Li 66%, O 33%", "motion": "stretches Li–O"}, {"frequency_cm-1": 384, "symmetry": "Ag", "relative_intensity": null, "raman_active": true, "kinetic_energy": "Li 60%, O 39%", "motion": "stretches Li–O"}, {"frequency_cm-1": 385, "symmetry": "Au", "relative_intensity": 29, "raman_active": false, "kinetic_energy": "Li 60%, O 38%"}, {"frequency_cm-1": 388, "symmetry": "Ag", "relative_intensity": null, "raman_active": true, "kinetic_energy": "Li 70%, O 29%"}, {"frequency_cm-1": 388, "symmetry": "Au", "relative_intensity": 7, "raman_active": false, "kinetic_energy": "Li 64%, O 35%"}, {"frequency_cm-1": 389, "symmetry": "Ag", "relative_intensity": null, "raman_active": true, "kinetic_energy": "Li 56%, O 43%", "motion": "stretches Li–O"}, {"frequency_cm-1": 390, "symmetry": "Au", "relative_intensity": 3, "raman_active": false, "kinetic_energy": "Li 71%, O 25%"}, {"frequency_cm-1": 392, "symmetry": "Ag", "relative_intensity": null, "raman_active": true, "kinetic_energy": "Li 63%, O 36%"}, {"frequency_cm-1": 394, "symmetry": "Au", "relative_intensity": 4, "raman_active": false, "kinetic_energy": "Li 60%, O 39%"}, {"frequency_cm-1": 394, "symmetry": "Ag", "relative_intensity": null, "raman_active": true, "kinetic_energy": "Li 59%, O 40%", "motion": "stretches Li–O"}, {"frequency_cm-1": 397, "symmetry": "Ag", "relative_intensity": null, "raman_active": true, "kinetic_energy": "Li 67%, O 32%", "motion": "stretches Li–O"}, {"frequency_cm-1": 398, "symmetry": "Au", "relative_intensity": 2, "raman_active": false, "kinetic_energy": "Li 68%, O 31%", "motion": "stretches Li–O"}, {"frequency_cm-1": 403, "symmetry": "Ag", "relative_intensity": null, "raman_active": true, "kinetic_energy": "Li 68%, O 31%", "motion": "stretches Li–O"}, {"frequency_cm-1": 403, "symmetry": "Au", "relative_intensity": 19, "raman_active": false, "kinetic_energy": "Li 66%, O 30%", "motion": "stretches Li–O"}, {"frequency_cm-1": 405, "symmetry": "Ag", "relative_intensity": null, "raman_active": true, "kinetic_energy": "Li 53%, O 46%"}, {"frequency_cm-1": 408, "symmetry": "Au", "relative_intensity": 9, "raman_active": false, "kinetic_energy": "Li 58%, O 40%"}, {"frequency_cm-1": 408, "symmetry": "Ag", "relative_intensity": null, "raman_active": true, "kinetic_energy": "Li 71%, O 28%", "motion": "stretches Li–O"}, {"frequency_cm-1": 409, "symmetry": "Au", "relative_intensity": 2, "raman_active": false, "kinetic_energy": "Li 68%, O 29%", "motion": "stretches Li–O"}, {"frequency_cm-1": 412, "symmetry": "Au", "relative_intensity": 14, "raman_active": false, "kinetic_energy": "O 60%, Li 40%", "motion": "stretches Li–O"}, {"frequency_cm-1": 414, "symmetry": "Au", "relative_intensity": 3, "raman_active": false, "kinetic_energy": "Li 75%, O 23%", "motion": "stretches Li–O"}, {"frequency_cm-1": 416, "symmetry": "Ag", "relative_intensity": null, "raman_active": true, "kinetic_energy": "Li 52%, O 47%"}, {"frequency_cm-1": 418, "symmetry": "Ag", "relative_intensity": null, "raman_active": true, "kinetic_energy": "Li 73%, O 26%", "motion": "stretches Li–O"}, {"frequency_cm-1": 420, "symmetry": "Au", "relative_intensity": 59, "raman_active": false, "kinetic_energy": "Li 76%, O 22%", "motion": "stretches Li–O"}, {"frequency_cm-1": 422, "symmetry": "Ag", "relative_intensity": null, "raman_active": true, "kinetic_energy": "Li 60%, O 40%", "motion": "stretches Li–O"}, {"frequency_cm-1": 423, "symmetry": "Ag", "relative_intensity": null, "raman_active": true, "kinetic_energy": "Li 65%, O 34%", "motion": "stretches Li–O"}, {"frequency_cm-1": 425, "symmetry": "Au", "relative_intensity": 31, "raman_active": false, "kinetic_energy": "Li 72%, O 26%", "motion": "stretches Li–O"}, {"frequency_cm-1": 428, "symmetry": "Ag", "relative_intensity": null, "raman_active": true, "kinetic_energy": "Li 57%, O 42%", "motion": "stretches Li–O"}, {"frequency_cm-1": 428, "symmetry": "Au", "relative_intensity": 18, "raman_active": false, "kinetic_energy": "Li 57%, O 43%", "motion": "stretches Li–O"}, {"frequency_cm-1": 429, "symmetry": "Au", "relative_intensity": 6, "raman_active": false, "kinetic_energy": "Li 68%, O 31%", "motion": "stretches Li–O"}, {"frequency_cm-1": 429, "symmetry": "Ag", "relative_intensity": null, "raman_active": true, "kinetic_energy": "Li 72%, O 26%", "motion": "stretches Li–O"}, {"frequency_cm-1": 435, "symmetry": "Au", "relative_intensity": 11, "raman_active": false, "kinetic_energy": "Li 70%, O 29%", "motion": "stretches Li–O"}, {"frequency_cm-1": 437, "symmetry": "Ag", "relative_intensity": null, "raman_active": true, "kinetic_energy": "Li 76%, O 22%", "motion": "stretches Li–O"}, {"frequency_cm-1": 440, "symmetry": "Au", "relative_intensity": 6, "raman_active": false, "kinetic_energy": "Li 78%, O 21%", "motion": "stretches Li–O"}, {"frequency_cm-1": 442, "symmetry": "Au", "relative_intensity": 2, "raman_active": false, "kinetic_energy": "Li 49%, O 49%", "motion": "stretches Li–O"}, {"frequency_cm-1": 443, "symmetry": "Ag", "relative_intensity": null, "raman_active": true, "kinetic_energy": "Li 70%, O 29%"}, {"frequency_cm-1": 444, "symmetry": "Ag", "relative_intensity": null, "raman_active": true, "kinetic_energy": "Li 67%, O 31%", "motion": "stretches Li–O"}, {"frequency_cm-1": 445, "symmetry": "Ag", "relative_intensity": null, "raman_active": true, "kinetic_energy": "O 54%, Li 45%", "motion": "stretches Li–O"}, {"frequency_cm-1": 446, "symmetry": "Au", "relative_intensity": 13, "raman_active": false, "kinetic_energy": "Li 66%, O 31%", "motion": "stretches Li–O"}, {"frequency_cm-1": 448, "symmetry": "Au", "relative_intensity": 5, "raman_active": false, "kinetic_energy": "Li 70%, O 29%", "motion": "stretches Li–O"}, {"frequency_cm-1": 450, "symmetry": "Ag", "relative_intensity": null, "raman_active": true, "kinetic_energy": "Li 51%, O 46%", "motion": "stretches Li–O"}, {"frequency_cm-1": 451, "symmetry": "Ag", "relative_intensity": null, "raman_active": true, "kinetic_energy": "Li 63%, O 36%"}, {"frequency_cm-1": 454, "symmetry": "Au", "relative_intensity": 11, "raman_active": false, "kinetic_energy": "Li 51%, O 48%", "motion": "stretches Li–O"}, {"frequency_cm-1": 458, "symmetry": "Ag", "relative_intensity": null, "raman_active": true, "kinetic_energy": "Li 63%, O 35%", "motion": "stretches Li–O"}, {"frequency_cm-1": 458, "symmetry": "Au", "relative_intensity": 11, "raman_active": false, "kinetic_energy": "Li 50%, O 49%", "motion": "stretches Li–O"}, {"frequency_cm-1": 461, "symmetry": "Au", "relative_intensity": 33, "raman_active": false, "kinetic_energy": "O 63%, Li 36%"}, {"frequency_cm-1": 461, "symmetry": "Ag", "relative_intensity": null, "raman_active": true, "kinetic_energy": "Li 68%, O 29%", "motion": "stretches Li–O"}, {"frequency_cm-1": 463, "symmetry": "Ag", "relative_intensity": null, "raman_active": true, "kinetic_energy": "Li 68%, O 29%", "motion": "stretches Li–O"}, {"frequency_cm-1": 467, "symmetry": "Au", "relative_intensity": 8, "raman_active": false, "kinetic_energy": "Li 60%, O 38%", "motion": "stretches Li–O"}, {"frequency_cm-1": 468, "symmetry": "Ag", "relative_intensity": null, "raman_active": true, "kinetic_energy": "Li 56%, O 42%", "motion": "stretches Li–O"}, {"frequency_cm-1": 473, "symmetry": "Ag", "relative_intensity": null, "raman_active": true, "kinetic_energy": "Li 66%, O 32%", "motion": "stretches Li–O"}, {"frequency_cm-1": 477, "symmetry": "Ag", "relative_intensity": null, "raman_active": true, "kinetic_energy": "Li 51%, O 47%"}, {"frequency_cm-1": 477, "symmetry": "Au", "relative_intensity": 11, "raman_active": false, "kinetic_energy": "Li 58%, O 38%", "motion": "stretches Li–O"}, {"frequency_cm-1": 480, "symmetry": "Au", "relative_intensity": 0, "raman_active": false, "kinetic_energy": "O 53%, Li 46%"}, {"frequency_cm-1": 483, "symmetry": "Au", "relative_intensity": 42, "raman_active": false, "kinetic_energy": "Li 52%, O 47%", "motion": "stretches Li–O"}, {"frequency_cm-1": 484, "symmetry": "Ag", "relative_intensity": null, "raman_active": true, "kinetic_energy": "Li 52%, O 46%", "motion": "stretches Li–O"}, {"frequency_cm-1": 488, "symmetry": "Au", "relative_intensity": 13, "raman_active": false, "kinetic_energy": "Li 61%, O 35%", "motion": "stretches Li–O"}, {"frequency_cm-1": 488, "symmetry": "Ag", "relative_intensity": null, "raman_active": true, "kinetic_energy": "O 53%, Li 46%"}, {"frequency_cm-1": 491, "symmetry": "Ag", "relative_intensity": null, "raman_active": true, "kinetic_energy": "Li 54%, O 44%", "motion": "stretches Li–O"}, {"frequency_cm-1": 495, "symmetry": "Au", "relative_intensity": 1, "raman_active": false, "kinetic_energy": "Li 63%, O 34%", "motion": "stretches Li–O"}, {"frequency_cm-1": 497, "symmetry": "Ag", "relative_intensity": null, "raman_active": true, "kinetic_energy": "O 53%, Li 43%"}, {"frequency_cm-1": 497, "symmetry": "Au", "relative_intensity": 5, "raman_active": false, "kinetic_energy": "O 52%, Li 44%"}, {"frequency_cm-1": 501, "symmetry": "Au", "relative_intensity": 1, "raman_active": false, "kinetic_energy": "O 52%, Li 46%"}, {"frequency_cm-1": 502, "symmetry": "Ag", "relative_intensity": null, "raman_active": true, "kinetic_energy": "Li 54%, O 41%"}, {"frequency_cm-1": 506, "symmetry": "Au", "relative_intensity": 7, "raman_active": false, "kinetic_energy": "O 48%, Li 45%"}, {"frequency_cm-1": 506, "symmetry": "Ag", "relative_intensity": null, "raman_active": true, "kinetic_energy": "O 49%, Li 48%"}, {"frequency_cm-1": 511, "symmetry": "Ag", "relative_intensity": null, "raman_active": true, "kinetic_energy": "Li 55%, O 41%"}, {"frequency_cm-1": 516, "symmetry": "Ag", "relative_intensity": null, "raman_active": true, "kinetic_energy": "O 59%, Li 36%"}, {"frequency_cm-1": 516, "symmetry": "Au", "relative_intensity": 5, "raman_active": false, "kinetic_energy": "O 52%, Li 43%"}, {"frequency_cm-1": 520, "symmetry": "Au", "relative_intensity": 11, "raman_active": false, "kinetic_energy": "Li 52%, O 41%"}, {"frequency_cm-1": 520, "symmetry": "Ag", "relative_intensity": null, "raman_active": true, "kinetic_energy": "O 52%, Li 43%"}, {"frequency_cm-1": 521, "symmetry": "Au", "relative_intensity": 15, "raman_active": false, "kinetic_energy": "O 60%, Li 37%"}, {"frequency_cm-1": 524, "symmetry": "Ag", "relative_intensity": null, "raman_active": true, "kinetic_energy": "O 56%, Li 42%"}, {"frequency_cm-1": 526, "symmetry": "Au", "relative_intensity": 23, "raman_active": false, "kinetic_energy": "O 54%, Li 42%"}, {"frequency_cm-1": 530, "symmetry": "Ag", "relative_intensity": null, "raman_active": true, "kinetic_energy": "O 51%, Li 44%"}, {"frequency_cm-1": 531, "symmetry": "Au", "relative_intensity": 47, "raman_active": false, "kinetic_energy": "O 68%, Li 30%", "motion": "stretches Nb–O"}, {"frequency_cm-1": 534, "symmetry": "Au", "relative_intensity": 17, "raman_active": false, "kinetic_energy": "O 58%, Li 37%"}, {"frequency_cm-1": 535, "symmetry": "Ag", "relative_intensity": null, "raman_active": true, "kinetic_energy": "O 60%, Li 37%"}, {"frequency_cm-1": 538, "symmetry": "Au", "relative_intensity": 25, "raman_active": false, "kinetic_energy": "O 57%, Li 40%", "motion": "stretches Nb–O and Li–O"}, {"frequency_cm-1": 538, "symmetry": "Ag", "relative_intensity": null, "raman_active": true, "kinetic_energy": "O 69%, Li 28%", "motion": "stretches Nb–O"}, {"frequency_cm-1": 556, "symmetry": "Ag", "relative_intensity": null, "raman_active": true, "kinetic_energy": "O 47%, Li 44%"}, {"frequency_cm-1": 556, "symmetry": "Au", "relative_intensity": 7, "raman_active": false, "kinetic_energy": "Li 49%, O 43%"}, {"frequency_cm-1": 589, "symmetry": "Au", "relative_intensity": 100, "raman_active": false, "kinetic_energy": "O 62%, Li 29%", "motion": "stretches Nb–O"}, {"frequency_cm-1": 600, "symmetry": "Au", "relative_intensity": 11, "raman_active": false, "kinetic_energy": "O 57%, Li 36%", "motion": "stretches Nb–O"}, {"frequency_cm-1": 603, "symmetry": "Ag", "relative_intensity": null, "raman_active": true, "kinetic_energy": "O 60%, Li 33%", "motion": "stretches Nb–O"}, {"frequency_cm-1": 608, "symmetry": "Au", "relative_intensity": 97, "raman_active": false, "kinetic_energy": "O 67%, Li 26%", "motion": "stretches Nb–O"}, {"frequency_cm-1": 610, "symmetry": "Ag", "relative_intensity": null, "raman_active": true, "kinetic_energy": "O 63%, Li 30%", "motion": "stretches Nb–O"}, {"frequency_cm-1": 627, "symmetry": "Ag", "relative_intensity": null, "raman_active": true, "kinetic_energy": "O 71%, Li 18%", "motion": "stretches Nb–O"}, {"frequency_cm-1": 633, "symmetry": "Au", "relative_intensity": 25, "raman_active": false, "kinetic_energy": "O 70%, Li 20%", "motion": "stretches Nb–O"}, {"frequency_cm-1": 644, "symmetry": "Au", "relative_intensity": 7, "raman_active": false, "kinetic_energy": "O 63%, Li 23%", "motion": "stretches Nb–O"}, {"frequency_cm-1": 647, "symmetry": "Ag", "relative_intensity": null, "raman_active": true, "kinetic_energy": "O 66%, Li 20%", "motion": "stretches Nb–O"}, {"frequency_cm-1": 662, "symmetry": "Ag", "relative_intensity": null, "raman_active": true, "kinetic_energy": "O 81%", "motion": "stretches Nb–O"}, {"frequency_cm-1": 667, "symmetry": "Au", "relative_intensity": 0, "raman_active": false, "kinetic_energy": "O 78%", "motion": "stretches Nb–O"}, {"frequency_cm-1": 670, "symmetry": "Ag", "relative_intensity": null, "raman_active": true, "kinetic_energy": "O 73%, Nb 15%", "motion": "stretches Nb–O"}, {"frequency_cm-1": 674, "symmetry": "Au", "relative_intensity": 66, "raman_active": false, "kinetic_energy": "O 73%", "motion": "stretches Nb–O"}, {"frequency_cm-1": 690, "symmetry": "Ag", "relative_intensity": null, "raman_active": true, "kinetic_energy": "O 75%", "motion": "stretches Nb–O"}, {"frequency_cm-1": 698, "symmetry": "Au", "relative_intensity": 5, "raman_active": false, "kinetic_energy": "O 76%", "motion": "stretches Nb–O"}, {"frequency_cm-1": 705, "symmetry": "Ag", "relative_intensity": null, "raman_active": true, "kinetic_energy": "O 76%", "motion": "stretches Nb–O"}, {"frequency_cm-1": 709, "symmetry": "Au", "relative_intensity": 8, "raman_active": false, "kinetic_energy": "O 77%", "motion": "stretches Nb–O"}, {"frequency_cm-1": 724, "symmetry": "Ag", "relative_intensity": null, "raman_active": true, "kinetic_energy": "O 78%", "motion": "stretches Nb–O"}, {"frequency_cm-1": 726, "symmetry": "Au", "relative_intensity": 8, "raman_active": false, "kinetic_energy": "O 79%", "motion": "stretches Nb–O"}, {"frequency_cm-1": 726, "symmetry": "Ag", "relative_intensity": null, "raman_active": true, "kinetic_energy": "O 78%", "motion": "stretches Nb–O"}, {"frequency_cm-1": 730, "symmetry": "Au", "relative_intensity": 9, "raman_active": false, "kinetic_energy": "O 79%", "motion": "stretches Nb–O"}, {"frequency_cm-1": 744, "symmetry": "Ag", "relative_intensity": null, "raman_active": true, "kinetic_energy": "O 80%", "motion": "stretches Nb–O"}, {"frequency_cm-1": 780, "symmetry": "Au", "relative_intensity": 15, "raman_active": false, "kinetic_energy": "O 95%", "motion": "stretches Nb–O"}, {"frequency_cm-1": 793, "symmetry": "Ag", "relative_intensity": null, "raman_active": true, "kinetic_energy": "O 89%", "motion": "stretches Nb–O"}, {"frequency_cm-1": 797, "symmetry": "Ag", "relative_intensity": null, "raman_active": true, "kinetic_energy": "O 92%", "motion": "stretches Nb–O"}, {"frequency_cm-1": 801, "symmetry": "Au", "relative_intensity": 1, "raman_active": false, "kinetic_energy": "O 96%", "motion": "stretches Nb–O"}, {"frequency_cm-1": 804, "symmetry": "Ag", "relative_intensity": null, "raman_active": true, "kinetic_energy": "O 92%", "motion": "stretches Nb–O"}, {"frequency_cm-1": 809, "symmetry": "Au", "relative_intensity": 0, "raman_active": false, "kinetic_energy": "O 87%", "motion": "stretches Nb–O"}, {"frequency_cm-1": 821, "symmetry": "Ag", "relative_intensity": null, "raman_active": true, "kinetic_energy": "O 90%", "motion": "stretches Nb–O"}, {"frequency_cm-1": 827, "symmetry": "Au", "relative_intensity": 0, "raman_active": false, "kinetic_energy": "O 86%", "motion": "stretches Nb–O"}]}, "ground_state": {"method": "r²SCAN", "program": "dft", "energy_above_hull_meV_per_atom": 0, "magnetic_order": "none"}, "notes_on_the_results": {"notes": ["The second strongest line, at 227 cm⁻¹, is 98% as strong as the strongest, so a small error could make them change places.", "The Born charges, as means over directions and each element's atoms, are 1.06 for Li, 5.88 for Nb and −2.25 for O. A line's dipole needn't follow from the mean Born charges, since their principal values run from 0.55 to 1.57 for Li, from 4.41 to 6.51 for Nb and from −5.08 to −1.11 for O."]}, "run_times": {"this_property": ["r²SCAN DFPT Γ-point phonons, permittivity and Born charges with their ground state (76 atoms, 16 k-points, further k-points of its own for the field's response): 13 s on one H100 GPU."]}}